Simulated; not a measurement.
{"formula": "IrTe2", "space_group": "C2/m", "property": "optical response and colour of a metal", "method": {"name": "r²SCAN", "program": "dft", "known_error": "In our tests on 21 metals, its reflectance near 633 nm missed the measured one by 4 percentage points in the median, but by 19 to 28 in copper, TiN and AuAl₂, and in an earlier test by 38 in VN."}, "notes": ["The spectrum is that of independent particles, without local fields or spin–orbit coupling. The free electrons' damping isn't calculated, but taken as 0.1 eV. The transitions between bands are smeared by 0.1 eV, and their lifetimes, which would smooth peaks and dips, are left out.", "A reflectance is a flat surface's at normal incidence, and the colour is that of its mirror reflection in daylight. They and ε are means over polarisations. The film is free-standing and has that mean ε, and the sunlight is AM1.5G. The sphere is far smaller than the wavelength, and a value for a range is a mean over photon energy.", "The lowest plasmon is taken as the first energy at which ε₁ rises through zero with an ε₂ under 2, or under 5 if that zero is sharp. The strongest peak of energy loss can lie far higher. Over 8 eV ε₁ often grazes zero, so the plasmon can be many eV wide, and another zero could have counted. Its energy hasn't been tested against measurement."], "structure": {"cell": {"a": 20.057, "b": 4.028, "c": 5.405, "beta": 90.35}, "sites": [["Ir", "2a", 0, 0, 0], ["Ir", "4i", 0.3406, 0, 0.5025], ["Te", "4i", 0.1209, 0, 0.2132], ["Te", "4i", 0.2193, 0, 0.7376], ["Te", "4i", 0.4558, 0, 0.2785]], "relaxed_in": "r²SCAN", "starting_structure": "a calculated one from the Materials Project"}, "values": {"unscreened_plasma_energy_of_free_electrons_eV": 2.1, "least_unscreened_plasma_energy_over_polarisations_eV": 1.27, "polarisation_of_plasmon_and_onset": "in the direction in which the crystal conducts best", "lowest_plasmon_eV": 20.26, "interband_onset_eV": null, "reflectance_percent": {"450 nm": 52, "550 nm": 50, "633 nm": 46, "650 nm": 46}, "permittivity_at_633_nm": {"ε1": 17, "ε2": 16}, "interband_ε2": {"0.5 eV": 17, "0.75 eV": 18, "1 eV": 13, "1.25 eV": 17, "1.5 eV": 15, "2 eV": 17, "3 eV": 20, "5 eV": 8.7}, "colour_CIELAB": {"L*": 75, "a*": -1, "b*": -2, "C*": 3}, "sunlight_absorbed_by_an_opaque_piece_percent": 53, "daylight_through_a_10_nm_film_percent": 21, "width_of_hyperbolic_range_eV": 0.07, "absorption_of_a_small_sphere_in_water_um2_per_um3": {"400 to 700 nm": 8.5, "700 to 1350 nm": 3.4}, "mean_interband_ε2_from_800_to_2500_nm": 16}, "measured": ["Measured on IrTe2 (P-3m1): plasma energy 4.84 eV (roughly, in the basal plane, at 300 K, by optical reflectance, on a single crystal).", "Measured on IrTe2 (P-3m1): plasma energy 4.84 eV (single crystal, in the basal plane, 300 K, reflectance)."], "ground_state": {"method": "r²SCAN", "program": "dft", "energy_above_hull_meV_per_atom": 0, "magnetic_order": "none"}, "notes_on_the_results": {"notes": ["The free electrons' plasma energy is 2.10 eV (2.5 at 40° from c, 2.3 along b and 1.3 at 40° from a). The plasmon is given for light polarised in the direction in which the crystal conducts best. That polarisation's ε₁ first rises through zero at 0.31 eV, but with an ε₂ of 43 that is too damped to count as a plasmon. The lowest zero that is sharp, or has little loss, is the plasmon at 20.26 eV.", "Up to 8 eV, the mean ε₂ of the transitions between bands has local peaks of 19 at 0.6 eV, 17 at 1.3 eV and 21 at 2.7 eV. For light polarised in the direction in which the crystal conducts best, the ε₂ of the transitions between bands is already over 1 at 0.3 eV, the lowest energy that is looked at, so no onset is given. A clear window, in which it stays under 1 just above the plasmon, is looked for only where the plasmon lies under 5 eV.", "At 633 nm, depending on the polarisation, the reflectance runs from 43 to 48%, a contrast of 5 points.", "The absorption of a small sphere of it in water has no strong, clear peak between 0.5 and 5 eV, but rises to 58 μm² per μm³ by 5 eV. The sphere's plasmon needs ε₁ near −3.5 and a small ε₂.", "From 0.3 eV, the lowest energy that is looked at, to 0.37 eV the crystal is hyperbolic: ε₁ is negative for one polarisation and positive for another, and in both larger in size than ε₂. The loss matters least at 0.33 eV, where ε is −22 + 16i along b and 26 + 20i at 11° from a. Its upper end is set by the negative ε₁, and just beyond it ε is −11 + 11i along b."]}, "run_times": {"this_property": ["r²SCAN single point with independent-particle optics (9 atoms, 336 k-points, 76 empty bands): 33 min on 16 vCPUs (AMD EPYC)."]}}